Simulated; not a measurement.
{"formula": "AgZnPS4", "space_group": "Pna2_1", "property": "point defect", "of": {"defect": "Co on Zn's site"}, "method": {"name": "DD-RSH-CAM supercell at one k-point, with the atoms held where r²SCAN left them after a search in PBEsol, and corrected for its size", "program": "VASP 6.6.1, with our DFT code for the band gap and the permittivities, and pydefect 0.10.1 for the correction", "known_error": "Only four levels of V to Ni in semiconductors were checked, which were 0.5 eV from measured ones on average and up to 1.2."}, "notes": ["Charges from +3 to −3 were calculated, in a supercell of 56 atoms whose images lie 9.8 Å apart. There, at one mean-value k-point, away from Γ, VASP relaxed 38 defect structures with PBEsol, and then, with r²SCAN, the best at each charge that the defect held. A relaxation stops, often at its first step in the second functional, once it is predicted to gain under 4 meV more in the first or 8 meV in the second, and that gain is counted. One that runs out of steps may have up to 50 meV left. The size correction (after Kumagai and Oba) uses a static permittivity of 8.4 to 8.7 by axis.", "Only the nearest neighbours are listed, so longer bonds may be left out.", "The remaining notes are on the crystal's structure and ground state.", "r²SCAN puts Cu's and Ag's filled d levels too high, so such a compound's gap is typically 0.6 to 1.1 eV too narrow, and can close."], "caution": "Some of these results are doubtful; see the notes after them.", "structure": {"cell": {"a": 12.589, "b": 7.609, "c": 6.117}, "sites": [["Ag", "4a", 0.0731, 0.2195, 0], ["Zn", "4a", 0.1589, 0.4846, 0.4966], ["P", "4a", 0.0952, 0.7314, 0.9945], ["S", "4a", 0.0624, 0.2326, 0.4133], ["S", "4a", 0.113, 0.7482, 0.3295], ["S", "4a", 0.168, 0.9465, 0.8549], ["S", "4a", 0.1696, 0.5099, 0.881]], "relaxed_in": "r²SCAN", "starting_structure": "a measured one from the Crystallography Open Database"}, "values": {"host_band_gap_eV": 3.92, "stable_charges": null, "transition_levels": [{"charges": "0/-2", "above_valence_band_eV": null, "below_conduction_band_eV": null}]}, "ground_state": {"method": "r²SCAN", "program": "our DFT code", "energy_above_hull_meV_per_atom": 0, "magnetic_order": "none"}, "notes_on_the_results": {"notes": ["VASP then ran DD-RSH-CAM on seven of the defect's structures and on the perfect cell, with the atoms held. Those are the states that were stable in r²SCAN or might become so, with any other spin that lay lowest in PBEsol but that neither of the two could hold, and the hybrid hasn't tested any other charge. The valence-band top is the perfect cell's highest level, moved by r²SCAN's step from its k-point to the true top, and the gap of 3.9 eV is DD-RSH-CAM's by our DFT code. DD-RSH-CAM's share of exact exchange falls from 100% at short range to 17% at long range, which is the inverse of the crystal's electronic permittivity, and is half way between at 0.4 Å.", "The study in r²SCAN has these doubts. At a charge of −2, but for the move of the conduction-band bottom to HSE06's, electrons are bound hardly more deeply than in the perfect crystal, if at all, and may lie on the host. So that charge isn't counted. At a charge of −3, but for the move of the conduction-band bottom to HSE06's, electrons are bound hardly more deeply than in the perfect crystal, if at all, and may lie on the host. So that charge isn't counted. Whether a charge more negative than −1 is stable isn't known, since that turns on an energy that this method can't give. The hybrid ran only on its structures, so a level beside a charge of −2 and −3 isn't settled here either.", "As the Fermi level rises through the gap, the defect's charge seems to go from 0 to −2. (0/−2) isn't settled, and came out 3.85 eV above the valence-band top and 0.07 eV below the conduction-band bottom. It takes more than one electron at once, but there the charge −1 lies 0.02 eV higher, so near that a negative U isn't shown. No positive state was found to be stable in the gap (though the crossing (+1/0) lies only 0.18 eV inside the valence band).", "Counting from the valence-band top, the study from r²SCAN's energies, in HSE06's gap of 3.4 eV, has (+1/0) at 0.29 eV; (0/−1) at 2.11 eV; (−1/−2) at 3.24 eV; (−2/−3) at 3.33 eV. That puts (+1/0) 3.10 eV, (0/−1) 1.28 eV, (−1/−2) 0.15 eV and (−2/−3) 0.07 eV below HSE06's conduction-band bottom. Not all of that study's levels are settled.", "At a charge of 0, with three unpaired electrons and 97% of the atoms' spin on one Co, it has 4 S at 2.26 to 2.32 Å, where Zn had 4 S at 2.32 to 2.36 Å. At a charge of −2, with three unpaired electrons and 74% of the atoms' spin on one Co, it has 4 S at 2.25 to 2.32 Å, where Zn had 4 S at 2.32 to 2.36 Å.", "In DD-RSH-CAM some of the charge is in a band at a charge of +3, so that state is left out.", "At a charge of +1, DD-RSH-CAM leaves a force of 1.3 eV/Å, net of any in the perfect cell, on an atom of a localised state that misses being stable by 0.18 eV, so that state might gain up to some tenths of an eV by relaxing.", "Where Co has a partly filled d or f shell, its levels are less sure, since its structures and spins come from semilocal functionals, and a hybrid too can misplace such a shell. At a charge of +3 a state with four unpaired electrons lay lowest in PBEsol, but had some of its charge in a band. So the one that was kept, with no unpaired electrons, may be an excited state, and that charge more stable than it seems. That near the conduction-band bottom, and at so high a charge, (0/−2) may not lie in the gap at all, given the error of the correction for the cell's size.", "These further numbers aren't settled. A state at a charge of +3 isn't counted, since a carrier is held only weakly or loosely, and a distortion that wasn't calculated might trap it. If it is counted, then by DD-RSH-CAM's own states, at +3, +1, 0, −1, −2 and −3, the uncounted state at a charge of +3 misses being stable by 1.13 eV. The energy of so spread a hole depends on the cell. At its one k-point, the perfect crystal's highest filled level lies 0.16 eV below the valence-band top, and the hole gains up to 0.29 eV by exchange with itself."]}, "run_times": {"this_property": ["Our DFT code, r²SCAN DFPT permittivity and Born charges with their ground state (28 atoms, 36 k-points, further k-points of its own for the field's response): 1.7 min on 16 vCPUs (AMD EPYC).", "Our DFT code, RPA@r²SCAN dielectric matrix at one q-point with its ground state (28 atoms, 2 k-points, 2,444 empty bands, 100 eV screening cutoff): 2.7 min on 16 vCPUs (AMD EPYC).", "Our DFT code, DD-RSH-CAM single point (28 atoms, 18 k-points): 2.0 min on 32 vCPUs (AMD EPYC).", "Our DFT code, DD-RSH-CAM's screened stand-in single point with band energies (28 atoms, 18 k-points, bands at 5 k-points): 3.9 min on 32 vCPUs (AMD EPYC).", "Our DFT code, r²SCAN single point (28 atoms, 18 k-points): 26 s on 4 vCPUs (AMD EPYC).", "Our DFT code, HSE06 single point with band energies (28 atoms, 18 k-points, bands at 5 k-points): 3.5 min on 32 vCPUs (AMD EPYC).", "Our DFT code, r²SCAN single point with band energies (28 atoms, 32 k-points, bands at 4 k-points): 37 s on 4 vCPUs (AMD EPYC).", "Our DFT code, r²SCAN DFPT Γ-point phonons, permittivity and Born charges with their ground state (28 atoms, 36 k-points, further k-points of its own for the field's response): 5.1 min on 16 vCPUs (AMD EPYC).", "pydefect, finite-size charge corrections, 51 runs: 2 to 3 s each on 4 vCPUs, summing to 1.8 min.", "Its runs, timed or not, include those on the perfect crystal, and the semilocal search for the defect's structures."]}}